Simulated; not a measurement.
{"formula": "Na2Ni(C5O5)2·6H2O", "space_group": "P-1", "property": "orbital make-up of the electronic states", "method": {"name": "r²SCAN+U+rVV10 (U = 2.4 eV on Ni), with Löwdin's projections of the states", "program": "our DFT code", "known_error": "In our tests on eleven compounds of Cr to Ni, VASP's U, which acts on other orbitals than our DFT code's, gave the d states 1 to 9 points more of the valence edge, in one made the lowest empty state another band's, and moved the d states' centre up by up to 0.4 eV and the anion's p down by up to 0.6 in the five where those were compared, while another choice of orbitals often changes a share by 10 to 60% of itself."}, "notes": ["Our DFT code projects the states on free atoms' orbitals, made orthogonal by Löwdin's method, and our own script averages over energy, so counts and shares are approximate.", "A shell's centre is the mean energy of the middle 80% of its filled states, over all its element's atoms, and its marks are the means around their 10% and 90% points. Its count includes its share of the bonds, so a formally empty shell has one too.", "Energies are from the valence-band top, and states are counted down to −12 eV. A shell may have gaps between its marks, so its centre is a mean and needn't be a level. Weight in a distant band can pull a mark far out, and the centre too.", "The U lowers the filled states of the shell that it acts on and raises the empty ones, so these figures depend on its size.", "The shares of the highest filled and the lowest empty state are means over any states that are degenerate with them. Those within 0.3 eV can differ, since a flatter band nearby can outweigh that state.", "The rest of the states lies in shells that aren't named, such as most elements' outer s, or in no orbital, as between the atoms. Most metals' empty p shells aren't projected on, so their neighbours' counts and shares take in part of that weight.", "The remaining notes are on the crystal's structure and ground state.", "In our tests on oxides of divalent Mn or Ni, the gap in r²SCAN with a U was mostly too narrow, by up to 1.8 eV.", "r²SCAN+U+rVV10 can choose the wrong magnetic order, or give one to a crystal that really has none."], "caution": "Some of these results are doubtful; see the notes after them.", "values": {"filled_shells": {"Ni 3d": {"electrons_per_atom": 8.2, "centre_eV": -2.89, "lower_mark_eV": -5.7, "upper_mark_eV": -1.5}, "H 1s": {"electrons_per_atom": 0.4, "centre_eV": -7.73, "lower_mark_eV": -8.9, "upper_mark_eV": -4.7}, "C 2p": {"electrons_per_atom": 2.2, "centre_eV": -6.64, "lower_mark_eV": -11.2, "upper_mark_eV": -1.6}, "O 2p": {"electrons_per_atom": 4.8, "centre_eV": -4.43, "lower_mark_eV": -8.2, "upper_mark_eV": -1.3}}, "shares_within_0.3_eV_of_the_valence_band_top_percent": {"O 2p": 68, "C 2p": 26, "Ni 3d": 2, "the rest": 4}, "shares_within_0.3_eV_of_the_conduction_band_bottom_percent": {"C 2p": 57, "O 2p": 41, "the rest": 3}, "shares_of_the_highest_filled_state_percent": {"O 2p": 68, "C 2p": 26, "Ni 3d": 3, "the rest": 3}, "shares_of_the_lowest_empty_state_percent": {"C 2p": 57, "O 2p": 40, "the rest": 3}, "other_spins_edge_below_the_valence_band_top_eV": 0.04, "other_spins_edge_above_the_conduction_band_bottom_eV": 0.01, "top_and_bottom_have_opposite_spins": true}, "structure": {"cell": {"a": 6.747, "b": 7.851, "c": 8.538, "alpha": 101.85, "beta": 111.25, "gamma": 97.2}, "sites": [["Na", "2i", 0.2436, 0.0065, 0.4953], ["Ni", "1a", 0, 0, 0], ["H", "2i", 0.1384, 0.3221, 0.595], ["H", "2i", 0.1321, 0.2496, 0.7509], ["H", "2i", 0.2822, 0.8739, 0.808], ["H", "2i", 0.3073, 0.8146, 0.0465], ["H", "2i", 0.3186, 0.7383, 0.6615], ["H", "2i", 0.4159, 0.0213, 0.1311], ["C", "2i", 0.1856, 0.318, 0.252], ["C", "2i", 0.1893, 0.3505, 0.093], ["C", "2i", 0.258, 0.4882, 0.385], ["C", "2i", 0.28, 0.5372, 0.1227], ["C", "2i", 0.3264, 0.6259, 0.3072], ["O", "2i", 0.0922, 0.215, 0.6251], ["O", "2i", 0.1217, 0.1636, 0.261], ["O", "2i", 0.118, 0.2289, 0.9518], ["O", "2i", 0.264, 0.5146, 0.5354], ["O", "2i", 0.2884, 0.9357, 0.034], ["O", "2i", 0.3065, 0.6074, 0.0125], ["O", "2i", 0.3464, 0.8651, 0.722], ["O", "2i", 0.4059, 0.7857, 0.3819]], "relaxed_in": "r²SCAN+U+rVV10 (U = 2.4 eV on Ni)", "starting_structure": "a measured one from the Crystallography Open Database"}, "ground_state": {"method": "r²SCAN+U+rVV10", "program": "our DFT code", "energy_above_hull_meV_per_atom": 163, "magnetic_order": "ferromagnetic", "kind_of_order_is_decided_in_this_method": false}, "notes_on_the_results": {"notes": ["What a shell has below the lowest energy that is counted, as in the 2s bands of N, O and F, is left out, so its count can be short. That limit may run through a band here, so the marks and centres of C 2p may depend on it.", "The remaining notes are on the crystal's structure and ground state.", "The magnetic order is undecided, since the lowest states are too close to rank with confidence."]}, "run_times": {"this_property": ["Our DFT code, r²SCAN+U+rVV10 single point with density of states (41 atoms, 4×4×4 k-mesh, 576-point k-mesh for the density of states, spin-polarised): 3.7 min on 16 vCPUs (AMD EPYC)."]}}